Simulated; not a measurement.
{"formula": "Li3SbS3", "space_group": "Pna2_1", "property": "elastic stiffness", "method": {"name": "r²SCAN, from the stresses under strains of about 1% with the atoms relaxed, at 0 K", "program": "dft", "known_error": "In our tests of r²SCAN on semiconductors and insulators without moments, the bulk modulus was typically 6% from the measured one (167 crystals), and the shear modulus 4%, mostly too high (57)."}, "notes": ["The constants are the independent ones, in Voigt's notation, with x along a and y in the plane of a and b.", "The first three moduli are a polycrystal's, as Hill's means of Reuss's and Voigt's bounds, and they give the sound speeds and the Debye temperature. The hydrostatic bulk modulus is a single crystal's, in the limit of zero pressure. The minimum conductivity is Cahill's estimate of what vibrations alone would carry in the same solid fully disordered, at high temperature, and isn't the crystal's.", "An elastically stable crystal can still have unstable vibrations.", "The values leave out spin–orbit coupling.", "The remaining notes are on the crystal's structure and ground state.", "The gap in r²SCAN is typically 20 to 30% too narrow, by our tests."], "caution": "The crystal's structure or ground state is in some doubt; see the notes after the results.", "values": {"bulk_modulus_GPa": 28.7, "shear_modulus_GPa": 17.2, "young_modulus_GPa": 43.1, "poisson_ratio": 0.25, "elastically_stable": true, "elastic_constants_GPa": {"C11": 38.9, "C12": 14.4, "C13": 16.1, "C22": 74.4, "C23": 19.0, "C33": 55.5, "C44": 15.6, "C55": 19.5, "C66": 13.7}, "density_g_per_cm3": 2.88, "hydrostatic_bulk_modulus_GPa": 27.7, "bulk_modulus_bounds_GPa": [27.7, 29.8], "shear_modulus_bounds_GPa": [16.8, 17.7], "universal_anisotropy_index": 0.36, "bulk_over_shear_modulus": 1.67, "young_moduli_along_x_y_z_GPa": [33.1, 65.6, 46.4], "linear_compressibilities_along_x_y_z_per_TPa": [18.9, 7.22, 10.1], "longitudinal_sound_speed_km_per_s": 4.24, "transverse_sound_speed_km_per_s": 2.45, "mean_sound_speed_km_per_s": 2.72, "debye_temperature_K": 300, "minimum_lattice_thermal_conductivity_W_per_m_K": 0.7}, "structure": {"cell": {"a": 8.005, "b": 6.796, "c": 10.128}, "sites": [["Li", "4a", 0.06, 0.0436, 0], ["Li", "4a", 0.0888, 0.3458, 0.4585], ["Li", "4a", 0.2431, 0.3747, 0.1588], ["Sb", "4a", 0.2368, 0.3948, 0.7751], ["S", "4a", 0.0368, 0.1384, 0.2663], ["S", "4a", 0.1607, 0.696, 0.4583], ["S", "4a", 0.178, 0.7041, 0.0818]], "relaxed_in": "r²SCAN", "starting_structure": "a calculated one from the Materials Project"}, "ground_state": {"method": "r²SCAN", "program": "dft", "energy_above_hull_meV_per_atom": 0, "magnetic_order": "none"}, "notes_on_the_results": {"notes": ["The remaining notes are on the crystal's structure and ground state.", "Learned potentials relaxed some other structures of this formula and put them higher, and DFT didn't calculate them, so one may still be lower."]}, "run_times": {"this_property": ["r²SCAN relaxation in a fixed cell for the elastic constants, 7 runs (28 atoms, 36 k-points): from 17 s (3 steps) to 33 s (5 steps) on 16 vCPUs (AMD EPYC), summing to 3.4 min."]}}